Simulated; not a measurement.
{"material": "amorphous SiO₂/largely crystalline HfO₂ with an oxide layer of 75% Sr and 25% Eu", "family": "dipole layers between amorphous silica and largely crystalline hafnia", "design": {"dopant": "Eu", "codopant": "Sr", "share": 75}, "added_cations_1e14_per_cm2": {"Eu": 1.81, "Sr": 5.44}, "method": "Learned potentials made this structure. NEP89 quenched the two films, and PET-MAD relaxed them, and then, with every mass set to 25 u, melted the middle of the stack at 5000 K, held it at 3200 K for 4.5 ps, cooled it to 1400 K in 9 ps and then to 100 K, and relaxed it. r²SCAN in VASP at 420 eV (PAW, Γ point, dipole correction) then relaxed it for up to 12 steps, towards 0.12 eV/Å. Atoms tagged 0 stayed where the potentials put them, and those tagged 2 moved as one body. A threshold shift is the vacuum step of a blank, which is the same stack with a layer of HfO₂, less this stack's. The learned potential is poor for open 4f shells, so it melted Y in place of Eu, and only the DFT relaxation tells the two apart. There Eu is trivalent, with its 4f electrons held in the core, so their levels are left out of the gap. Our DFT code has no PAW file of Eu, Gd or Yb with 4f in the core, so VASP calculated these cells. The undoped ones are our DFT code's.", "check_against_measurements": "This method missed its check: for six elements, differences between mean shifts were 0.32 V off, where 0.25 was allowed and predicting no change gives 0.44. That supports a large change's direction, and not its size. The other quantities are unchecked. No measured shift was compared for Eu. Measured with Sr alone, in other stacks: the most negative of five caps of unknown dose (Kirsch et al., Applied Physics Letters, 2008), whose shifts were 0.25 to 0.6 V in size (Sivasubramani et al., VLSI Symposium 2007).", "limits": "There is no silicon channel, gate metal or fixed charge, and the layer was put at the interface by hand. The potentials have no explicit long-range electrostatics. PET-MAD's energies favour large dipoles more than r²SCAN's do, so it probably exaggerates differences between layers. The slab's free faces can set its gap. The melt's height is fixed by an assumed volume for each oxide, which the added thickness mostly repeats.", "note": "This is one small glass. Its step scatters from glass to glass by 0.6 to 1.2 V, depending on the layer, so only the mean of many is a prediction. A state's shares are of its weight inside VASP's PAW spheres, and another division would give other shares.", "zero_of_the_shifts": "The blank only adds HfO₂ to HfO₂, which should shift nothing, yet its vacuum step lies 0.26 ± 0.05 V from that of the stack with no layer, for an unknown cause. So the zero of these shifts is unsure by about that much, and those from the blank were mostly more negative than the measured ones.", "threshold_shift_of_all_cells_V": {"mean": -1.008, "standard_error": 0.083, "cells": 128, "mean_from_the_stack_with_no_layer": -0.743}, "r2SCAN": {"vacuum_step_hafnia_less_silica_eV": -0.117, "slab_gap_eV": 4.103, "highest_filled_state_shares": {"O": 0.98, "Si": 0.01, "Hf": 0.0, "Sr": 0.0, "Eu": 0.0}, "lowest_empty_state_shares": {"O": 0.49, "Si": 0.43, "Hf": 0.02, "Sr": 0.04, "Eu": 0.02}, "threshold_shift_V": -1.301, "largest_force_left_eV_per_angstrom": 0.175, "dopants": {"Eu": {"effective_coordination_number": 5.24, "oxygen_bond_angstrom": 2.274, "share_of_its_oxygens_on_Si": 0.33, "share_of_its_oxygens_on_Hf": 0.67}, "Sr": {"effective_coordination_number": 5.12, "oxygen_bond_angstrom": 2.489, "share_of_its_oxygens_on_Si": 0.59, "share_of_its_oxygens_on_Hf": 0.52}}, "Si_O_Si_bridges": 43, "oxygens_on_one_Si": 10, "O_O_bonds": 0}, "structure_from_the_learned_potentials": {"cell_angstrom": [10.5, 10.5, 29.0], "elements": "O O O O O O Si O O O O O Si Si O O Si O O Si O O Si Si O O O Si O Si Si O O O O O Si O O O Si O O Si Si Si O Si Si Si Si Si O O Si Si O O O O O Si O O Si O O O O O O O Hf O Hf Hf O Hf Hf Hf O Hf O O O O O O O Hf Hf O Hf Hf O O O O Hf O O O Hf O O O O Hf O O O O O Hf O O O Hf Hf Hf O Hf O O O Hf Hf O O O O O O O O O O Hf Hf O O O Hf O Sr Sr Eu Eu O O Sr O Sr O Sr O O O O O Sr", "tags": "11011101000011110100001111110101011001101010001011111001111110011000000121112121222212212121211121221121211211122111211112222122112212222121112211111111111111111", "positions_angstrom": [[4.566, 1.631, 13.169], [4.251, 7.739, 13.619], [5.738, 10.232, 6.258], [3.269, 3.423, 11.692], [5.655, 3.539, 10.47], [4.641, 1.036, 10.522], [6.43, 6.566, 7.486], [1.727, 5.193, 10.79], [1.25, 0.537, 7.371], [0.655, 1.933, 5.251], [3.642, 8.702, 6.696], [6.142, 5.999, 9.008], [5.021, 2.91, 14.13], [5.061, 6.751, 10.025], [10.027, 1.362, 9.057], [2.854, 9.794, 10.643], [0.728, 7.141, 7.887], [2.212, 1.676, 9.461], [9.621, 7.134, 5.341], [8.644, 1.46, 8.226], [10.139, 5.967, 7.645], [3.02, 0.403, 5.578], [4.655, 4.208, 11.543], [10.28, 2.479, 13.287], [9.41, 8.439, 14.118], [0.336, 9.959, 10.874], [9.993, 5.846, 11.515], [1.876, 4.179, 12.063], [0.461, 9.756, 5.146], [5.456, 8.268, 12.702], [0.999, 1.764, 8.408], [4.374, 5.674, 10.992], [2.16, 6.698, 7.235], [0.786, 7.263, 9.476], [6.795, 8.076, 13.657], [4.944, 6.432, 6.772], [1.363, 0.512, 5.755], [7.716, 2.326, 9.274], [1.466, 0.014, 16.236], [7.773, 0.113, 7.999], [3.368, 0.509, 9.666], [8.379, 9.39, 5.829], [6.835, 1.59, 11.663], [7.14, 9.61, 6.886], [4.124, 10.233, 6.636], [3.674, 7.267, 7.407], [3.74, 3.42, 14.936], [10.28, 2.947, 6.236], [0.86, 6.552, 10.914], [8.33, 7.78, 13.075], [1.535, 9.386, 11.672], [7.106, 2.892, 10.66], [0.763, 2.976, 12.086], [0.056, 8.493, 7.292], [9.87, 8.713, 5.839], [5.348, 0.901, 11.954], [0.495, 2.082, 14.686], [1.461, 7.712, 11.872], [5.61, 7.8, 11.135], [8.275, 6.083, 13.307], [9.398, 3.891, 13.511], [9.252, 5.818, 6.288], [8.962, 2.128, 6.774], [1.616, 9.9, 13.258], [8.935, 4.953, 12.323], [9.746, 4.379, 5.645], [3.961, 7.389, 9.002], [6.796, 8.162, 7.55], [7.65, 5.815, 6.694], [4.055, 0.388, 8.129], [0.745, 3.134, 7.551], [5.44, 9.909, 12.545], [5.256, 6.713, 22.324], [2.002, 5.674, 16.24], [5.397, 0.472, 18.268], [8.838, 5.838, 18.318], [5.255, 2.829, 23.798], [6.842, 8.281, 19.721], [3.505, 4.125, 23.428], [1.547, 0.468, 18.316], [1.756, 2.83, 23.8], [7.007, 9.376, 23.425], [0.006, 0.347, 22.039], [7.006, 2.876, 21.843], [8.767, 1.816, 20.11], [5.258, 8.082, 23.795], [5.255, 0.022, 23.85], [3.433, 1.435, 18.143], [3.504, 2.875, 21.843], [1.821, 5.662, 18.332], [3.506, 9.376, 23.425], [7.289, 9.781, 18.494], [7.003, 4.126, 23.428], [10.495, 3.195, 19.706], [0.199, 7.088, 18.166], [5.26, 4.201, 19.778], [3.506, 0.348, 22.036], [6.824, 1.908, 18.086], [8.754, 6.712, 22.326], [0.009, 8.126, 21.839], [1.792, 6.918, 20.206], [8.76, 6.247, 16.386], [0.006, 9.373, 23.426], [1.789, 4.209, 19.876], [3.507, 5.598, 22.038], [1.719, 1.646, 20.154], [5.23, 1.691, 20.181], [1.755, 6.712, 22.323], [9.026, 10.449, 15.969], [8.778, 7.33, 20.023], [7.156, 4.545, 18.029], [8.756, 8.081, 23.796], [8.755, 0.022, 23.854], [7.048, 3.178, 19.68], [3.466, 4.274, 18.03], [5.317, 5.686, 16.169], [0.007, 2.873, 21.846], [10.496, 0.002, 14.698], [0.202, 8.283, 19.71], [3.531, 2.974, 19.667], [0.213, 1.985, 18.02], [5.257, 1.462, 22.325], [3.507, 8.125, 21.841], [1.755, 5.271, 23.851], [5.255, 5.272, 23.852], [5.262, 5.568, 18.172], [1.756, 1.462, 22.327], [8.757, 2.831, 23.8], [3.577, 6.891, 18.205], [6.844, 7.068, 18.181], [8.752, 5.272, 23.854], [7.004, 5.598, 22.038], [0.023, 4.569, 18.052], [7.009, 8.126, 21.84], [1.755, 8.08, 23.794], [7.008, 0.35, 22.037], [1.757, 0.021, 23.853], [3.576, 8.082, 19.777], [0.005, 4.126, 23.429], [9.522, 1.077, 13.048], [5.042, 9.434, 19.594], [8.791, 4.381, 19.93], [8.758, 1.463, 22.328], [0.003, 5.598, 22.04], [3.615, 10.128, 14.765], [7.36, 4.522, 15.494], [3.653, 5.698, 14.778], [8.756, 0.815, 17.953], [2.08, 9.344, 19.377], [6.324, 2.546, 14.901], [1.881, 3.096, 16.325], [10.236, 9.967, 18.832], [8.706, 10.373, 11.006], [1.878, 5.034, 13.429], [7.276, 8.546, 16.163], [8.41, 8.195, 11.582], [5.191, 10.042, 16.574], [5.29, 6.911, 20.223], [5.296, 4.24, 13.061], [8.06, 4.026, 11.32], [0.135, 6.423, 14.944]]}, "structure_after_r2SCAN": {"cell_angstrom": [10.5, 10.5, 29.0], "elements": "O O O O O O Si O O O O O Si Si O O Si O O Si O O Si Si O O O Si O Si Si O O O O O Si O O O Si O O Si Si Si O Si Si Si Si Si O O Si Si O O O O O Si O O Si O O O O O O O Hf O Hf Hf O Hf Hf Hf O Hf O O O O O O O Hf Hf O Hf Hf O O O O Hf O O O Hf O O O O Hf O O O O O Hf O O O Hf Hf Hf O Hf O O O Hf Hf O O O O O O O O O O Hf Hf O O O Hf O Sr Sr Eu Eu O O Sr O Sr O Sr O O O O O Sr", "tags": "11011101000011110100001111110101011001101010001011111001111110011000000121112121222212212121211121221121211211122111211112222122112212222121112211111111111111111", "positions_angstrom": [[4.846, 1.769, 13.087], [4.395, 8.058, 13.394], [5.738, 10.232, 6.258], [3.53, 3.504, 11.575], [5.833, 3.724, 10.323], [4.743, 1.222, 10.443], [6.43, 6.566, 7.486], [1.989, 5.276, 10.638], [1.25, 0.537, 7.371], [0.655, 1.933, 5.251], [3.642, 8.702, 6.696], [6.142, 5.999, 9.008], [5.447, 3.012, 14.03], [5.123, 6.85, 9.993], [10.024, 1.361, 9.073], [3.063, 9.866, 10.623], [0.728, 7.141, 7.887], [2.239, 1.71, 9.439], [9.621, 7.134, 5.341], [8.644, 1.46, 8.226], [10.139, 5.967, 7.645], [3.02, 0.403, 5.578], [4.897, 4.325, 11.476], [10.514, 2.611, 13.037], [9.507, 8.418, 13.631], [0.528, 9.902, 10.812], [10.302, 5.931, 11.586], [2.131, 4.251, 11.912], [0.461, 9.756, 5.146], [5.624, 8.485, 12.464], [0.999, 1.764, 8.408], [4.588, 5.853, 11.137], [2.16, 6.698, 7.235], [0.845, 7.323, 9.457], [6.936, 8.108, 13.352], [4.944, 6.432, 6.772], [1.363, 0.512, 5.755], [7.706, 2.459, 9.058], [1.99, 0.392, 15.937], [7.773, 0.113, 7.999], [3.461, 0.613, 9.652], [8.379, 9.39, 5.829], [7.046, 1.764, 11.487], [7.14, 9.61, 6.886], [4.124, 10.233, 6.636], [3.674, 7.267, 7.407], [4.249, 3.606, 14.884], [10.28, 2.947, 6.236], [1.102, 6.604, 10.853], [8.411, 7.698, 12.695], [1.77, 9.397, 11.593], [7.27, 3.051, 10.476], [0.976, 3.097, 11.824], [0.056, 8.493, 7.292], [9.87, 8.713, 5.839], [5.57, 1.089, 11.811], [0.803, 2.323, 14.426], [1.766, 7.731, 11.807], [5.669, 8.066, 10.89], [8.239, 6.04, 12.995], [9.544, 3.92, 13.274], [9.252, 5.818, 6.288], [8.962, 2.128, 6.774], [1.901, 9.914, 13.165], [9.107, 4.999, 12.118], [9.746, 4.379, 5.645], [3.961, 7.389, 9.002], [6.796, 8.162, 7.55], [7.65, 5.815, 6.694], [4.055, 0.388, 8.129], [0.745, 3.134, 7.551], [5.8, 10.106, 12.347], [5.896, 7.09, 21.882], [2.535, 6.112, 15.897], [6.021, 0.827, 17.905], [9.466, 6.192, 17.913], [5.895, 3.206, 23.355], [7.479, 8.629, 19.305], [4.145, 4.502, 22.985], [2.185, 0.875, 18.0], [2.396, 3.207, 23.358], [7.647, 9.753, 22.983], [0.646, 0.723, 21.597], [7.646, 3.252, 21.401], [9.387, 2.201, 19.696], [5.898, 8.458, 23.353], [5.895, 0.399, 23.407], [4.075, 1.783, 17.786], [4.144, 3.252, 21.4], [2.446, 6.053, 17.974], [4.146, 9.753, 22.983], [7.887, 10.15, 18.138], [7.643, 4.502, 22.985], [11.108, 3.583, 19.306], [0.786, 7.468, 17.745], [5.87, 4.55, 19.393], [4.146, 0.724, 21.593], [7.429, 2.283, 17.661], [9.394, 7.089, 21.883], [0.649, 8.503, 21.397], [2.428, 7.292, 19.772], [9.392, 6.39, 15.962], [0.646, 9.75, 22.984], [2.415, 4.572, 19.484], [4.147, 5.975, 21.596], [2.357, 2.017, 19.751], [5.883, 2.059, 19.76], [2.395, 7.088, 21.881], [9.597, 10.441, 15.664], [9.412, 7.696, 19.609], [7.744, 4.911, 17.702], [9.396, 8.458, 23.354], [9.395, 0.399, 23.412], [7.667, 3.526, 19.273], [4.076, 4.691, 17.656], [5.948, 6.025, 15.846], [0.647, 3.25, 21.403], [11.043, 0.289, 14.471], [0.829, 8.648, 19.288], [4.156, 3.356, 19.243], [0.839, 2.375, 17.639], [5.897, 1.839, 21.882], [4.147, 8.502, 21.398], [2.395, 5.648, 23.408], [5.895, 5.648, 23.41], [5.88, 5.946, 17.861], [2.396, 1.839, 21.885], [9.397, 3.208, 23.358], [4.21, 7.284, 17.776], [7.514, 7.414, 17.772], [9.392, 5.648, 23.411], [7.644, 5.975, 21.595], [0.674, 4.941, 17.679], [7.649, 8.503, 21.397], [2.395, 8.457, 23.352], [7.648, 0.727, 21.595], [2.397, 0.398, 23.41], [4.213, 8.466, 19.35], [0.645, 4.502, 22.987], [9.857, 1.165, 12.858], [5.677, 9.79, 19.222], [9.425, 4.757, 19.506], [9.398, 1.84, 21.886], [0.643, 5.975, 21.597], [4.046, 10.304, 14.674], [7.872, 4.638, 15.276], [4.226, 5.954, 14.536], [9.376, 1.146, 17.538], [2.718, 9.665, 18.868], [6.813, 2.612, 14.653], [2.148, 3.6, 15.897], [10.888, 10.385, 18.549], [8.874, 10.312, 11.053], [2.151, 5.025, 13.318], [7.784, 8.762, 15.72], [8.44, 8.038, 11.17], [5.767, 10.304, 16.271], [5.918, 7.258, 19.77], [5.666, 4.298, 12.912], [8.362, 4.124, 10.985], [0.692, 6.851, 14.483]]}, "run_times": ["melt and quench of 2 cells with the learned potential PET-MAD, 64 runs (161 atoms): 1,931 to 5,747 s each on 4 vCPUs (AMD EPYC, Intel Xeon).", "r²SCAN relaxation in VASP, 128 runs (161 atoms): 1,063 to 5,224 s each on 16 vCPUs (AMD EPYC, Intel Xeon).", "HSE06 single point in VASP, 4 runs (161 atoms): 1,303 to 2,457 s each on 16 vCPUs (AMD EPYC, Intel Xeon)."]}